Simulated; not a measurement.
{"formula": "Sr2RhGa6", "space_group": "P-3m1", "property": "electric field gradients and quadrupole couplings", "method": {"name": "r²SCAN", "program": "dft", "known_error": "In our tests on 74 crystals, 83 quadrupole couplings of various elements lay typically 10% from the measured ones, and within 25% four times in five, though small ones can be far off."}, "notes": ["The gradients are for atoms at rest. Vzz is the tensor's principal value of largest size. A coupling is the size of eQVzz/h, for the isotope's tabulated quadrupole moment Q (Stone, IAEA, INDC(NDS)-0833, 2021)."], "caution": "Some of these results are doubtful; see the notes after them.", "structure": {"cell": {"a": 5.993, "c": 5.879}, "sites": [["Sr", "2d", "1/3", "2/3", 0.1549], ["Rh", "1a", 0, 0, 0], ["Ga", "6i", 0.1668, 0.8332, 0.6719]], "relaxed_in": "r²SCAN", "starting_structure": "a calculated one from the Alexandria database"}, "values": {"sites": {"Sr": {"Vzz_1e21_V_per_m2": 1.93, "asymmetry": 0.0, "isotope": "87Sr", "quadrupole_coupling_size_MHz": 14.2, "highest_NQR_line_MHz": 2.37}, "Rh": {"Vzz_1e21_V_per_m2": -2.06, "asymmetry": 0.0}, "Ga": {"Vzz_1e21_V_per_m2": -7.85, "asymmetry": 0.21, "Vzz_axis": "at 34° to its shortest bond (to Rh)", "isotope": "69Ga", "quadrupole_coupling_size_MHz": 32.5, "highest_NQR_line_MHz": 16.4}}}, "ground_state": {"method": "r²SCAN", "program": "dft", "energy_above_hull_meV_per_atom": 111, "magnetic_order": "none"}, "notes_on_the_results": {"notes": ["By Löwdin's projections, Ga's p orbital along the axis of Vzz holds 0.78 electrons, and the two across it 0.62 each on average. These counts move charge from anions to cations, so they compare only between sites with like neighbours, and to about 0.03 electron. In our tests an imbalance of under 0.2 electron followed the gradient poorly.", "At Sr and Rh, a coarser mesh of k-points may change the gradient by up to a quarter, or by 0.04 × 10²¹ V/m² where it is small."]}, "run_times": {"this_property": ["r²SCAN single point with electric field gradients, 2 runs (9 atoms): 12 s (1,188 k-points) and 19 s (2,688 k-points) on 16 vCPUs (AMD EPYC).", "r²SCAN single point (9 atoms, 675 k-points): 17 s on 4 vCPUs (AMD EPYC).", "Together these used 9.4 vCPU-minutes."]}}